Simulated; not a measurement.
{"material": "amorphous Ge₂₀As₁₉Te₆₁", "nominal_atomic_percent": {"As": 19.0, "Ge": 20.0, "Te": 61.0}, "how_its_cells_were_made": "A learned potential (a NEP) cooled 6 melts of about 100 atoms (starting temperature 1200 K) at 0.7 K/ps, under 0.3 GPa, and another, PET-MAD, annealed them. VASP, in r²SCAN+rVV10 without spin, then relaxed each glass's atoms and volume at 0 K. The melts were cooled under a load, which was chosen to bring six trial glasses near their measured densities. So fast a quench leaves more disorder than a real glass has, and the composition may really crystallise or unmix.", "cell": "Number 3 of 6. One cell's values scatter about the glass's.", "atoms_in_the_cell": {"As": 18, "Ge": 20, "Te": 60}, "structure": {"method": "A learned potential's quench, last relaxed in r²SCAN+rVV10 by our DFT code.", "cubic_cell_side_angstrom": 14.739, "positions_angstrom": {"As": [[14.51, 2.29, 12.39], [12.47, 0.8, 6.04], [1.11, 1.28, 1.24], [7.18, 1.46, 3.67], [10.2, 14.59, 6.23], [8.69, 4.91, 3.81], [9.04, 4.34, 10.91], [1.39, 8.68, 14.21], [10.41, 12.42, 7.34], [10.48, 8.7, 6.19], [5.17, 2.71, 4.31], [8.48, 3.7, 13.22], [1.87, 3.03, 2.83], [12.29, 13.1, 0.37], [11.48, 1.17, 11.64], [14.52, 6.9, 13.52], [11.03, 3.07, 10.13], [1.93, 3.38, 6.64]], "Ge": [[0.62, 6.39, 3.87], [7.15, 9.05, 8.4], [14.22, 10.95, 7.38], [9.13, 7.74, 12.87], [11.57, 3.09, 5.5], [11.21, 10.96, 5.46], [12.7, 8.44, 12.83], [1.23, 9.46, 11.86], [5.29, 9.05, 12.9], [5.57, 13.09, 13.77], [4.32, 14.46, 6.45], [13.82, 7.21, 5.96], [8.49, 13.88, 13.09], [4.09, 8.5, 3.41], [6.91, 9.84, 6.0], [5.62, 6.11, 9.86], [5.85, 14.68, 2.26], [6.28, 4.94, 4.48], [2.58, 0.76, 10.09], [2.58, 8.39, 7.95]], "Te": [[2.76, 3.4, 10.26], [7.43, 12.95, 1.05], [9.76, 11.38, 3.3], [9.79, 14.18, 10.47], [13.61, 10.61, 11.77], [4.33, 9.82, 5.65], [7.21, 9.2, 0.33], [13.62, 2.1, 0.11], [1.53, 8.83, 3.25], [9.03, 3.45, 6.02], [11.13, 7.14, 11.02], [1.43, 7.43, 10.28], [13.28, 6.62, 1.11], [8.03, 3.15, 1.9], [11.01, 13.77, 2.6], [13.39, 0.72, 8.53], [8.88, 0.94, 8.28], [0.07, 3.03, 4.72], [12.59, 5.01, 7.15], [1.25, 5.18, 1.48], [3.56, 7.23, 13.93], [8.32, 8.41, 4.42], [7.6, 12.35, 5.72], [3.88, 13.92, 3.87], [13.54, 10.9, 1.18], [5.46, 6.01, 6.71], [1.92, 11.04, 8.22], [0.14, 14.52, 3.13], [7.41, 6.47, 1.18], [7.15, 11.75, 11.67], [3.73, 11.17, 14.28], [9.94, 5.58, 14.42], [12.71, 12.72, 8.81], [4.8, 6.05, 2.57], [8.86, 10.0, 10.15], [13.74, 11.22, 4.84], [5.87, 1.97, 12.34], [5.7, 12.67, 7.78], [11.29, 8.72, 0.3], [6.74, 6.5, 12.26], [1.92, 3.72, 12.87], [0.86, 14.61, 11.84], [4.99, 14.61, 10.74], [4.81, 8.9, 9.58], [2.79, 11.54, 11.56], [2.67, 5.66, 5.52], [10.17, 1.74, 13.84], [11.95, 3.29, 3.02], [12.83, 8.86, 8.11], [10.47, 12.05, 13.5], [1.92, 0.07, 7.59], [5.49, 2.03, 6.8], [11.75, 7.44, 4.29], [6.91, 3.18, 9.93], [0.12, 4.01, 8.55], [1.07, 12.5, 1.45], [4.38, 0.57, 0.17], [12.58, 4.68, 11.57], [5.49, 10.39, 2.27], [7.9, 6.51, 8.24]]}}, "density": {"method": "The volume that VASP's r²SCAN+rVV10 gave after the learned potential's quench.", "known_error": "It was about 4% under the measured density in 32 chalcogenide glasses and films.", "g_per_cm3": 5.42}, "thermal_conductivity": {"method": "Calculated by the harmonic theory of Allen and Feldman, in r²SCAN+rVV10 without spin, by our plane-wave PAW DFT code. That relaxed the cell's atoms again at its volume, to 0.003 eV/Å, and found its force constants by perturbation theory, at 300 eV and Γ. They were interpolated to 4×4×4 wavevectors, with the long-ranged forces of the Born charges. A mode's diffusivity sums its couplings to the others by the heat flux, and we gave that sum's delta function a Gaussian's standard deviation of 0.31 meV, which is four spacings of the lower half of the modes. The modes have Bose–Einstein statistics, and the structure is frozen at every temperature. Anharmonicity, the long free paths of sound waves, any electrons' heat and a film's interfaces are left out.", "known_error": "It usually reads low, and it failed its check on changes. For about 35 chalcogenide glasses and films at room temperature, it gave a median of about 0.75 of the measured value, and 0.6 to 1.15 for eight in ten. Most bulk selenides read about 0.7, as did Ge₂Sb₂Te₅, the best-measured film, while one laboratory's films and two Te-rich glasses mostly read high. It followed the changes among bulk Ge–Ga–Se glasses, but among like tellurides it did worse than assuming none. Other temperatures are unchecked, and many such glasses soften or crystallise below 600 K.", "at_300_k_w_per_m_k": 0.141, "along_x_y_and_z_at_300_k_w_per_m_k": [0.147, 0.136, 0.14], "by_temperature_w_per_m_k": {"100 K": 0.133, "150 K": 0.138, "200 K": 0.139, "250 K": 0.14, "300 K": 0.141, "400 K": 0.141, "500 K": 0.142, "600 K": 0.142}}, "dielectric_response": {"method": "Perturbation theory in r²SCAN+rVV10 by our DFT code, on one shifted k-point, with the ions' part from the harmonic modes at Γ. One soft mode can dominate that part in a cell.", "known_error": "These weren't checked against measurements, and defect levels in a quenched cell's gap can inflate them. In 99 chalcogenide cells the electronic constant was a median 6% above that of a method in VASP, and the static one 9%. In this cell, the program warned that the k-points may be too few for this response.", "electronic_dielectric_constant": 18.1, "static_dielectric_constant": 32.1, "mean_born_charges_e": {"As": 0.64, "Ge": 2.3, "Te": -0.96}}, "run_times": ["r²SCAN+rVV10 relaxation, perturbation theory with a field and Allen–Feldman sums in our DFT code (98 atoms): 1,078 s on 16 vCPUs (AMD EPYC)."]}